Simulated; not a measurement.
{"step": "MoH2Cp2* + H* → MoH2(Cp)* + CpH*", "abbreviations": {"CpH": "cyclopentadiene, C5H6", "Cp": "cyclopentadienyl, C5H5"}, "face": "Mo(111)", "about": "Part of a network of reactions for the thermal atomic layer deposition of Mo on itself. The slab was cut from the crystal at rev-vdW-DF2's lattice (a = 3.149 Å), and is 9.7 Å thick, with its lowest 50% of atoms held. In rev-vdW-DF2 its surface energy is 8% above that of the lowest face that was tried, (110). In rev-vdW-DF2's tests of this slab with Cl, CO and an adatom, a finer k-mesh than the energies' moved an energy of adsorption by up to 0.03 eV (1.5%), a wider cell (where the site was the same) by 0.010 eV (0.6%), and more held layers by 0.06 eV (3.7%), where the percentages are of those energies' mean size.", "method": "Plane-wave PAW DFT in our DFT code. rev-vdW-DF2 made the structures and vibrations, from starts that learned potentials proposed, and r²SCAN+rVV10, optB88-vdW and RPBE are single points on those structures. optB88-vdW is close kin to rev-vdW-DF2, so their agreement shows little, and RPBE has no dispersion, so it binds large fragments too weakly. A star marks what is adsorbed. Each fragment is alone in its cell on a clean face, where a film that grows is crowded and rough. Energies are electronic, with no zero-point energy unless they say so. The slab is Mo108, with its lowest 54 atoms held, in a cell of 1.55 nm² by 27.5 Å, with a dipole correction. Its k-mesh is 2×2 shifted for structures and 2×2 shifted for energies, which are extrapolated from a Gaussian smearing of 0.2 eV. Each energy had a search for lower electronic states. rev-vdW-DF2's also tested for a magnet, and the other methods have spin only where it found one. Wavenumbers are with the slab held still, so by the reduced mass the stretch of a bond to one of its atoms is too low, by up to about half where that atom is much the lighter. Reactants and products are each at their lowest found, and apart, from runs that aren't among those timed here. For a metal complex that any cycle doses, a whole silane, H2, O2, O3 and N2O, that is only among the forms in which it lands from the gas. Atoms count as bonded within 1.22 times the sum of their covalent radii plus 0.1 Å, and hollows of different stacking aren't told apart.", "search": "The learned potential PET-MAD began 64 scans, and refined the lowest. Another learned potential climbed from 32 copies of the lowest tops. A second search began from a low pose of MoH2Cp2* that DFT had relaxed. DFT tried 1 of the lowest paths, and a lower one may exist. Moves between sites and conformers are taken to be faster than the step. One calculator jumped between all these structures, which is the likely cause of any warning on its trajectory's energy.", "known_errors": ["Against 15 barriers of small molecules on Ru, Rh, Ir and NiAl, derived from measurements (three are those of functionals that match molecular beams, one of them RPBE), the mean absolute error was 0.41 eV (46% of the mean size) in rev-vdW-DF2, 0.50 (55%) in r²SCAN+rVV10, 0.35 (39%) in optB88-vdW and 0.16 (18%) in RPBE. On average rev-vdW-DF2 put the 7 from the gas 0.56 eV (77%) too low, the 5 splittings on the surface 0.29 eV (31%) too low and the 3 recombinations 0.28 eV (22%) too high. In rev-vdW-DF2, 29 differences between them of over 0.2 eV (0.87 on average) were 58% off, and 86% had the right sign. So rev-vdW-DF2 missed our pass mark (0.2 eV and 25%, with differences under 50% off and 85% right in sign). RPBE met it. Trends between faces are barely tested. No measured case had a halogen, a precursor or a large ligand, or was on Mo or a silicide.", "In all 26 whole reactions that were checked against tabulated enthalpies (of metal halides, carbonyls and RuO₄), all four methods put the way from the gaseous precursor to the film too far uphill, by a mean 1.6 to 1.9 eV a molecule (47% to 57% of the mean size). Their spread doesn't show this error, and how it's shared among the steps is unknown.", "A random 162 steps were searched again on PET-MAD alone, about three times as hard and from another seed. In rev-vdW-DF2 its top was over 0.1 eV lower (about 14% of a typical barrier) in 24, and that much higher in 11. Only 10 of the lower ones were converged saddles that lead to the products, and those were at most 0.5 eV lower.", "As a test of the program alone, VASP made r²SCAN+rVV10 single points on the same structures for 1099 steps of smaller fragments without spin. Its barriers differed from our DFT code's by a mean 0.004 eV (0.6% of their mean size), and by at most 0.03."], "outcome": "The top is a saddle that was converged on DFT's forces, with a negative curvature along its mode. DFT relaxations from its two sides gave the structures before and after it. Those could stop at 0.05 eV/Å, so either may be a shelf and no true minimum. It's the highest point of a path of several stages, not all of which DFT followed.", "top_above_the_reactants_eV": {"rev-vdW-DF2": 1.83, "r²SCAN+rVV10": 1.98, "optB88-vdW": 1.91, "RPBE": 1.82, "range": "0.16 eV, 8% of their mean size (0.15 eV without RPBE)"}, "reaction_energy_eV": {"rev-vdW-DF2": 0.15, "r²SCAN+rVV10": 0.19, "optB88-vdW": 0.07, "RPBE": -0.34, "range": "0.53 eV, 283% of their mean size (0.12 eV without RPBE)", "signs": "differ, but only by RPBE's"}, "rates": {"about": "By transition-state theory, at kT/h over the highest in free energy of the top and the two sides, with no tunnelling, diffusion or count of equivalent paths. Where two fragments meet, a constant is per site, and is to be multiplied by both coverages. The adsorbate's atoms vibrate harmonically on a rigid slab, with imaginary modes and those under 50 cm⁻¹ raised to that, which understates the entropy of what is loosely bound.", "°C": [200, 300, 400], "forward": {"rev-vdW-DF2_zero_point_change_to_the_top_eV": -0.04, "rev-vdW-DF2_prefactor_over_the_top_at_300_°C_per_s": "9.2e+12", "log10_rate_constant_per_s": {"rev-vdW-DF2": [-6.2, -2.8, -0.5], "r²SCAN+rVV10": [-7.8, -4.1, -1.5], "optB88-vdW": [-7.0, -3.5, -1.0], "RPBE": [-6.0, -2.7, -0.3], "range": [1.8, 1.4, 1.2], "range_without_RPBE": [1.6, 1.3, 1.0]}}, "backward": {"rev-vdW-DF2_zero_point_change_to_the_top_eV": -0.23, "rev-vdW-DF2_prefactor_over_the_top_at_300_°C_per_s": "6.0e+12", "log10_rate_constant_per_s": {"rev-vdW-DF2": [-2.8, 0.0, 2.0], "r²SCAN+rVV10": [-4.0, -1.0, 1.2], "optB88-vdW": [-4.4, -1.3, 0.8], "RPBE": [-7.8, -4.2, -1.6], "range": [5.0, 4.2, 3.6], "range_without_RPBE": [1.6, 1.3, 1.2]}}}, "in_rev-vdW-DF2": {"apart": {"MoH2Cp2*": "Mo to 7 Mo; C to 2 Mo (×2); C to 1 Mo (×7); H to 1 Mo; H to 2 Mo (×2)", "H*": "H to 2 Mo", "MoH2(Cp)*": "Mo to 7 Mo; H to 2 Mo (×2)", "CpH*": "C to 1 Mo (×2); C to 2 Mo (×2)"}, "along_the_path": {"before": {"eV_against_the_top_on_the_structures_mesh": -0.94, "parting_Mo1–C16_Å": 2.63, "forming_C18–H24_Å": 2.5, "bonded": "Mo to 7 Mo; C to 2 Mo; C to 1 Mo (×7); H to 2 Mo (×2); H to 3 Mo"}, "top": {"eV_against_the_top_on_the_structures_mesh": 0.0, "parting_Mo1–C16_Å": 2.6, "forming_C18–H24_Å": 1.25, "bonded": "Mo to 7 Mo; C to 2 Mo; C to 1 Mo (×7); H to 2 Mo (×2); H to 1 Mo"}, "after": {"eV_against_the_top_on_the_structures_mesh": -0.96, "parting_Mo1–C16_Å": 2.49, "forming_C18–H24_Å": 1.1, "bonded": "Mo to 7 Mo; C to 2 Mo (×3); H to 1 Mo; C to 1 Mo (×5); H to 2 Mo (×2)"}}, "at_the_top": {"bonds_to_the_slab_Å": {"Mo1–Mo(s)": [2.72, 2.75, 2.76, 2.91, 3.05, 3.24, 3.25], "C2–Mo(s)": [2.23, 2.51], "C4–Mo(s)": [2.41], "C10–Mo(s)": [2.41], "C12–Mo(s)": [2.44], "C14–Mo(s)": [2.41], "C16–Mo(s)": [2.29], "C18–Mo(s)": [2.29], "C20–Mo(s)": [2.33], "H22–Mo(s)": [1.94, 1.97], "H23–Mo(s)": [1.97, 2.0], "H24–Mo(s)": [2.0]}, "own_bonds_Å": {"Mo1–C4": 2.44, "C2–C4": 1.51, "Mo1–C6": 2.29, "C4–C6": 1.45, "Mo1–C8": 2.29, "C6–C8": 1.42, "Mo1–C10": 2.43, "C2–C10": 1.51, "C8–C10": 1.45, "C12–C14": 1.4, "Mo1–C16": 2.6, "C14–C16": 1.44, "C16–C18": 1.51, "C12–C20": 1.43, "C18–C20": 1.5, "Mo1–H22": 2.06, "Mo1–H23": 2.02, "C18–H24": 1.25}, "bader_charge_e": -1.78, "bader_charges_e": {"Mo1": 0.72, "C2": -0.3, "C4": -0.27, "C6": -0.16, "C8": -0.16, "C10": -0.27, "C12": -0.1, "C14": -0.11, "C16": -0.26, "C18": -0.1, "C20": -0.22}, "work_function_eV": {"clean": 4.27, "with_it": 3.59}, "d_band_centre_of_the_bonded_atoms_when_clean_eV": -0.16, "largest_move_of_a_slab_atom_Å": 0.38, "wavenumbers_cm-1": "292i 62 84 100 111 115 134 136 167 172 237 256 288 291 329 359 489 499 529 551 566 646 653 715 736 746 755 758 768 786 830 840 872 881 898 908 913 929 943 969 981 989 991 1015 1021 1029 1043 1061 1102 1150 1160 1184 1206 1230 1243 1283 1308 1353 1368 1396 1419 1525 2530 2782 2792 2967 3035 3052 3077 3098 3112 3133", "structure_Å": "Mo1 0.00 0.00 1.16; C2 2.52 -1.46 1.53; H3 3.39 -1.96 2.06; C4 1.16 -1.99 1.95; H5 0.95 -3.09 1.92; C6 0.62 -1.17 3.02; H7 -0.16 -1.49 3.72; C8 1.33 0.06 3.02; H9 1.23 0.88 3.72; C10 2.30 -0.02 1.94; H11 3.15 0.71 1.90; C12 -4.14 1.17 2.13; H13 -5.16 0.81 1.99; C14 -3.05 0.35 2.47; H15 -3.10 -0.72 2.65; C16 -1.85 1.15 2.58; H17 -1.02 0.90 3.24; C18 -2.24 2.58 2.31; H19 -1.87 3.38 2.97; C20 -3.70 2.53 1.97; H21 -4.37 3.39 2.00; H22 -1.48 -1.44 1.09; H23 0.45 1.97 1.11; H24 -1.64 2.96 1.29; Mo(s) -0.20 0.11 -1.56; Mo(s) 2.12 -1.23 -0.65; Mo(s) -0.16 2.69 -0.65; Mo(s) -2.41 -1.20 -0.64; Mo(s) -0.25 -2.52 0.07; Mo(s) -2.45 1.38 0.38; Mo(s) 2.05 1.48 0.07; Mo(s) 4.30 -2.48 0.08"}}, "notes": ["Whatever has over nine atoms other than H is in a wider cell than the rest. Each energy is taken against its own cell's clean slab."], "notes_on_the_results": {"doubts": ["MoH2Cp2* has a ring that lies on the slab, and holds its Mo by only one carbon, so it's well on the way to splitting."]}, "run_times": ["a search for a fragment's poses with the learned potential PET-MAD (131 atoms): 1,818 s on 16 vCPUs (Intel Xeon).", "a search for a step's saddles with the learned potential PET-MAD, 2 runs (132 atoms): 6,312 to 9,145 s each on 16 vCPUs (AMD EPYC, Intel Xeon).", "rev-vdW-DF2 search for a saddle and its ends in our DFT code, with the learned potential PET-MAD choosing the steps, 2 runs (132 atoms): 2,168 to 3,603 s each on 16 vCPUs (AMD EPYC).", "rev-vdW-DF2 relaxation of a slab in our DFT code (108 atoms): 110 s on 16 vCPUs (AMD EPYC).", "rev-vdW-DF2 single point on a slab in our DFT code, with a search for lower electronic states, 3 runs (108 to 132 atoms): 54 to 1,233 s each on 16 vCPUs (AMD EPYC, Intel Xeon).", "r²SCAN+rVV10 single point on a slab in our DFT code, with a search for lower electronic states, 2 runs (108 to 132 atoms): 330 to 363 s each on 16 vCPUs (AMD EPYC, Intel Xeon).", "optB88-vdW single point on a slab in our DFT code, with a search for lower electronic states, 2 runs (108 to 132 atoms): 64 to 87 s each on 16 vCPUs (AMD EPYC).", "RPBE single point on a slab in our DFT code, with a search for lower electronic states, 2 runs (108 to 132 atoms): 70 to 77 s each on 16 vCPUs (AMD EPYC, Intel Xeon).", "searches for saddles and their ends with a learned potential, and not DFT (132 atoms): 33 s on one shared H100.", "rev-vdW-DF2 force constants of an adsorbate by finite differences in our DFT code, 4 runs (132 atoms): 1,525 to 2,466 s each on 16 vCPUs (AMD EPYC, Intel Xeon)."]}